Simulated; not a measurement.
{"formula": "BiPO4", "space_group": "P2_1/m", "property": "surface energy and band edges", "of": {"face": "(0 1 0)", "termination": "O, with BiPO2 at 1.21 Å beneath it as cut"}, "method": {"name": "r²SCAN on a slab, with HSE06 for the band edges that are marked so", "program": "dft", "known_error": "In our tests on ten faces, ionisation energies were on average 0.4 eV off in HSE06 and 0.8 in r²SCAN, and up to 1.1 and 1.7 too low (MgO), and seven faces' affinities 0.3 and 0.4 eV off on average, and up to 0.9 and 1.2; the surface energy is untested."}, "notes": ["The band edges are the crystal's own, and leave out the face's states in the gap.", "The cut breaks 8.7 Bi–O (2.37 Å) bonds per nm², for the two new faces together.", "The slab is bare and stoichiometric. A learned potential (PET-OMat) chose its cut and starting positions, from which r²SCAN relaxed it, with its middle held. A reconstruction may have been missed.", "The remaining notes are on the crystal's structure and ground state.", "With spin–orbit coupling a gap in r²SCAN is usually too narrow, so it needn't be nearer the real one than the gap without."], "values": {"surface_energy_J_per_m2": 0.45, "ionisation_energy_eV": 7.82, "electron_affinity_eV": 3.28, "ionisation_energy_hse06_eV": 8.36, "electron_affinity_hse06_eV": 3.08, "gap_at_face_eV": 4.27, "filled_surface_states_above_valence_top_eV": 0.27, "tensile_surface_stress_averaged_over_directions_N_per_m": 1.1, "outer_atoms_move_out_from_slab_middle_A": {"O": -0.03}}, "structure": {"cell": {"a": 4.729, "b": 7.104, "c": 4.883, "beta": 96.69}, "sites": [["Bi", "2e", 0.1628, 0.25, 0.1396], ["P", "2e", 0.6934, 0.25, 0.6258], ["O", "2e", 0.3676, 0.25, 0.6048], ["O", "2e", 0.764, 0.25, 0.3238], ["O", "4f", 0.174, 0.5801, 0.2095]], "relaxed_in": "r²SCAN", "starting_structure": "a measured one from the Crystallography Open Database", "slab": {"atoms": 36, "thickness_A": 21.3, "surface_cell": {"a": 4.73, "b": 4.88, "gamma": 96.7}}}, "ground_state": {"method": "r²SCAN", "program": "dft", "energy_above_hull_meV_per_atom": 0, "magnetic_order": "none"}, "notes_on_the_results": {"notes": ["The values leave out spin–orbit coupling, which takes the crystal's gap from 4.54 to 3.89 eV, and can move both band edges.", "The remaining notes are on the crystal's structure and ground state.", "Without spin–orbit coupling, a wide gap in r²SCAN of an oxide of Bi is typically within about 10% of the measured edge of absorption."]}, "run_times": {"this_property": ["The learned potential PET-OMat, first guess at the structure, which DFT may not use (12 atoms): 9 s on 4 vCPUs (AMD EPYC).", "The learned potential PET-OMat, screening and relaxations of candidate slabs, 3 runs (at most 128 atoms): from 2.0 min (1 face) to 8.7 min (13 faces) on 16 vCPUs, summing to 13 min.", "r²SCAN relaxation in a fixed cell, 5 runs (cell with vacuum): from 17 s (24 atoms, 16 k-points, 9 steps) to 36 s (72 atoms, 9 k-points, 7 steps) on 16 vCPUs (AMD EPYC), summing to 2.1 min.", "r²SCAN single point, 5 runs (cell with vacuum): from 10 s (24 atoms, 25 k-points) to 16 s (72 atoms, 9 k-points) on 16 vCPUs (AMD EPYC), summing to 65 s.", "r²SCAN single point, 5 runs: from 6 s (12 atoms, 72 k-points) to 27 s (48 atoms, 4 k-points, cell with vacuum) on 4 vCPUs (AMD EPYC), summing to 59 s.", "r²SCAN single point with band energies, 2 runs (cell with vacuum): 27 s (36 atoms, 25 k-points, bands at 38 k-points) and 36 s (72 atoms, 9 k-points, bands at 16 k-points) on 16 vCPUs (AMD EPYC).", "r²SCAN single point with band energies, 2 runs (12 atoms, bands at 1 k-point): 5 s (45 k-points) and 6 s (48 k-points) on 4 vCPUs (AMD EPYC).", "HSE06 single point with band energies (12 atoms, 45 k-points, bands at 8 k-points): 18 s on 16 vCPUs (AMD EPYC).", "HSE06 single point, 2 runs (cell with vacuum): 1.7 min (24 atoms, 9 k-points) and 8.5 min (48 atoms, 4 k-points) on 16 vCPUs (AMD EPYC).", "Together these used 7.5 vCPU-hours.", "These runs were for 3 cuts of its faces together."]}}